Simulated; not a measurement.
{"formula": "Sr2HfNbO6", "space_group": "Fm-3m", "property": "a calculation that gave no result", "of": {"calculation": "the spins' linear response", "settings": {"transition": "Curie", "functional": "r2SCAN"}}, "method": {"name": "the spins' linear response, for the crystal as relaxed in r²SCAN", "program": "dft"}, "notes": ["The remaining notes are on the crystal's structure and ground state.", "Without a U, r²SCAN can turn an insulating oxide or halide with moments into a metal.", "r²SCAN can give a metal moments that are too large, or that the real one lacks, and can choose the wrong order."], "caution": "The crystal's structure or ground state is in some doubt; see the notes after the results.", "structure": {"cell": {"a": 8.154}, "sites": [["Sr", "8c", 0.25, 0.25, 0.25], ["Hf", "4a", 0, 0, 0], ["Nb", "4b", 0.5, 0.5, 0.5], ["O", "24e", 0.253, 0, 0]], "relaxed_in": "r²SCAN", "starting_structure": "a calculated one from the Materials Project"}, "ground_state": {"method": "r²SCAN", "program": "dft", "energy_above_hull_meV_per_atom": 57, "magnetic_order": "ferromagnetic", "kind_of_order_is_decided_in_this_method": false}, "notes_on_the_results": {"notes": ["The calculation in r²SCAN gave no ordering temperature. On the response's finer mesh some of its spins lose over half of their moment, which makes it another magnetic state, so there are no values.", "The remaining notes are on the crystal's structure and ground state.", "The magnetic order is undecided, since the lowest states are too close to rank with confidence."]}, "run_times": {"this_calculation": ["r²SCAN single point (10 atoms, 5×5×5 k-mesh, spin-polarised, light settings): 10 s on 4 vCPUs (Intel Xeon).", "r²SCAN single point with exchange couplings (10 atoms, 9×9×9 k-mesh, spin-polarised): 3.0 min on 16 vCPUs (Intel Xeon).", "Together these used 49 vCPU-minutes."]}}